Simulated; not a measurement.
{"formula": "Ga4As3P", "space_group": "P-43m", "property": "surface energy and band edges", "of": {"face": "(1 1 0)", "terminations": ["Ga2As2, with Ga2AsP at 1.98 Å beneath it as cut", "Ga2AsP, with Ga2As2 at 1.98 Å beneath it as cut"]}, "method": {"name": "r²SCAN on a slab, with HSE06 for the band edges that are marked so", "program": "dft", "known_error": "In our tests on ten faces, ionisation energies were on average 0.4 eV off in HSE06 and 0.8 in r²SCAN, and up to 1.1 and 1.7 too low (MgO), and seven faces' affinities 0.3 and 0.4 eV off on average, and up to 0.9 and 1.2; the surface energy is untested."}, "notes": ["The band edges are the crystal's own, and leave out the face's states in the gap, which either side may hold.", "The cut breaks 6.7 Ga–As (2.44 Å) and 2.2 Ga–P (2.39 Å) bonds per nm², for the two new faces together.", "The slab's two sides differ, so its energy and stress are their means, and any pair of numbers is in the order of the terminations.", "The slab is bare and stoichiometric. A learned potential (PET-OMat) chose its cut and starting positions, from which r²SCAN relaxed it, with its middle held. A reconstruction may have been missed.", "The remaining notes are on the crystal's structure and ground state.", "The gap in r²SCAN is typically 20 to 30% too narrow, by our tests."], "values": {"mean_surface_energy_J_per_m2": 0.76, "ionisation_energy_eV": [5.2, 5.2], "electron_affinity_eV": [3.92, 3.92], "ionisation_energy_hse06_eV": [5.38, 5.38], "electron_affinity_hse06_eV": [3.71, 3.7], "empty_surface_states_below_conduction_bottom_eV": 0.12, "mean_tensile_surface_stress_averaged_over_directions_N_per_m": 0.6, "outer_atoms_move_out_from_slab_middle_A": [{"Ga": -0.45, "As": 0.25}, {"P": 0.13, "Ga": -0.42, "As": 0.26}]}, "structure": {"cell": {"a": 5.611}, "sites": [["Ga", "4e", 0.2457, 0.2457, 0.2457], ["As", "3c", 0, 0.5, 0.5], ["P", "1a", 0, 0, 0]], "relaxed_in": "r²SCAN", "starting_structure": "an ordered model of a disordered alloy, made by putting other elements into a structure from the Materials Project or the Crystallography Open Database and relaxing it with the learned potential PET-OMat", "slab": {"atoms": 40, "thickness_A": 19.8, "surface_cell": {"a": 5.61, "b": 7.94, "gamma": 90.0}}}, "ground_state": {"method": "r²SCAN", "program": "dft", "energy_above_hull_meV_per_atom": 5, "magnetic_order": "none"}, "run_times": {"this_property": ["The learned potential PET-OMat, first guess at the structure, which DFT may not use (8 atoms): 9 s on 4 vCPUs (Intel Xeon).", "The learned potential PET-OMat, screening and relaxations of candidate slabs, 3 runs (at most 128 atoms): from 71 s (1 face) to 2.3 min (9 faces) on 16 vCPUs, summing to 4.8 min.", "r²SCAN single point, 21 runs: from 16 s (48 atoms, 6 k-points, cell with vacuum) to 4.0 min (56 atoms, 50 k-points, cell with vacuum) on 16 vCPUs, summing to 25 min.", "r²SCAN single point, 7 runs: from 8 s (8 atoms, 80 k-points) to 86 s (8 atoms, 1,300 k-points) on 4 vCPUs (AMD EPYC), summing to 3.3 min.", "r²SCAN relaxation in a fixed cell, 10 runs (cell with vacuum): from 18 s (24 atoms, 9 k-points, 4 steps) to 2.6 min (112 atoms, 4 k-points, 6 steps) on 16 vCPUs (AMD EPYC), summing to 10 min.", "r²SCAN single point with band energies, 5 runs (cell with vacuum): from 67 s (40 atoms, 12 k-points, bands at 22 k-points) to 5.4 min (112 atoms, 9 k-points, bands at 12 k-points) on 16 vCPUs (AMD EPYC), summing to 12 min.", "r²SCAN single point with band energies, 2 runs (8 atoms, bands at 1 k-point): 5 s (54 k-points) and 6 s (5×5×5 k-mesh) on 4 vCPUs (AMD EPYC).", "HSE06 single point with band energies (8 atoms, 5×5×5 k-mesh, bands at 2 k-points): 26 s on 16 vCPUs (AMD EPYC).", "HSE06 single point, 4 runs (cell with vacuum): from 4.2 min (24 atoms, 6 k-points) to 75 min (48 atoms, 6 k-points) on 16 vCPUs, summing to 2.1 h.", "HSE06 single point (80 atoms, 4 k-points, cell with vacuum): 59 min on 32 vCPUs (AMD EPYC).", "Together these used 79 vCPU-hours.", "These runs were for 6 cuts of its faces together."]}}